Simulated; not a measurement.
{"material": "amorphous Al₅₆Hf₃₉Ti₅ oxide", "nominal_atomic_percent": {"Al": 20.59, "Hf": 14.34, "O": 63.24, "Ti": 1.84}, "how_its_cells_were_made": "The learned potential PET-MAD-S 1.6 cooled 6 melts of about 99 atoms (starting temperature 3700 to 4300 K) at 82 to 94 K/ps, with its pressure corrected to DFT's, to 45% of their starting temperature, and then to 300 K in a few ps. VASP, in r²SCAN+rVV10 without spin, then relaxed each glass's atoms and volume at 0 K. Springs kept the hot anions from pairing. So fast a quench leaves more disorder than a real glass has, and the composition may really crystallise or unmix.", "cells": 6, "density": {"method": "The volume that VASP's r²SCAN+rVV10 gave after the learned potential's quench.", "known_error": "It was 4% from the measured density (root mean square) in 45 oxide glasses and dense films.", "g_per_cm3": 6.11}, "thermal_conductivity": {"method": "Calculated by the harmonic theory of Allen and Feldman, in r²SCAN+rVV10 without spin, by our plane-wave PAW DFT code. That relaxed each cell's atoms again at its volume, to 0.003 eV/Å, and found its force constants by perturbation theory, at 500 eV and Γ. They were interpolated to 4×4×4 wavevectors, with the long-ranged forces of the Born charges. A mode's diffusivity sums its couplings to the others by the heat flux, and we gave that sum's delta function a Gaussian's standard deviation of 1.3 to 1.4 meV, which is four spacings of the lower half of the modes. The modes have Bose–Einstein statistics, and the structure is frozen at every temperature. Anharmonicity, the long free paths of sound waves, any electrons' heat and a film's interfaces are left out.", "known_error": "It usually reads low, and it failed its check on films. For about 55 bulk oxide glasses at room temperature, it gave a median 0.8 of the measured value, and 0.65 to 1.1 for eight in ten. About a quarter of those were measured as diffusivities, which we multiplied by our own heat capacities. For 19 oxide and nitride films the median was 0.8 too, but that range was 0.5 to 1.6, and it predicted the changes between one laboratory's films no better than assuming none. In–Zn and In–Ga–Zn oxides read 0.45 to 0.75, and no oxide of Hf or Zr could be checked. Other temperatures are nearly unchecked, and the cold values can be much lower still, as Si₃N₄'s was at 100 K.", "numerical_tests": "In tests on three to fourteen oxide cells each, other k-points, a higher cutoff or HSE06 moved the value at 300 K by under 2%. Twice the atoms moved Al₂O₃'s by 2%, and SiO₂'s by −1 ± 8%. VASP's force constants, with our own sum, agreed within 3% in two cells.", "at_300_k_w_per_m_k": 0.927, "its_standard_error_over_the_cells": 0.02, "by_cell_at_300_k_w_per_m_k": {"1": 0.929, "2": 0.894, "3": 0.974, "4": 0.973, "5": 0.889, "6": 0.902}, "thermal_diffusivity_at_300_k_mm2_per_s": 0.368, "by_temperature_w_per_m_k": {"100 K": 0.373, "150 K": 0.566, "200 K": 0.722, "250 K": 0.84, "300 K": 0.927, "400 K": 1.04, "500 K": 1.1, "600 K": 1.14}}, "minimum_thermal_conductivity": {"method": "Cahill and Pohl's formula, for comparison, with the speeds of sound from Voigt's averages of VASP's r²SCAN+rVV10 elastic constants. For those a learned potential proposed how the ions follow a strain.", "known_error": "For about 75 oxides and nitrides, the value at 300 K was a median 1.0 times the measured one, and 0.7 to 1.6 for eight in ten. Such cells' Young's moduli average about a fifth under the measured ones, so the speeds are probably a tenth low.", "longitudinal_and_transverse_speeds_km_per_s": [5.75, 3.1], "at_300_k_w_per_m_k": 1.1, "at_high_temperature_w_per_m_k": 1.3}, "thermodynamics": {"method": "Our harmonic sums over the same r²SCAN+rVV10 modes of our DFT code, at constant volume.", "known_error": "They weren't checked against measurements. They leave out anharmonicity, expansion, the glass transition and the configurational entropy.", "heat_capacity_j_per_g_k": {"100 K": 0.142, "150 K": 0.23, "200 K": 0.306, "250 K": 0.366, "300 K": 0.412, "400 K": 0.473, "500 K": 0.509, "600 K": 0.532}, "vibrational_entropy_at_300_k_j_per_k_and_mole_of_atoms": 16.3, "zero_point_energy_mev_per_atom": 80.1}, "vibrations": {"method": "Our sums over the same harmonic r²SCAN+rVV10 modes and Allen–Feldman diffusivities of our DFT code, with the cells pooled. A participation ratio is 1 where all atoms share a mode's energy equally.", "known_error": "They weren't checked against measurements. In four cells of various glasses, VASP's wavenumbers agreed within about 5 cm⁻¹ (root mean square). So small a cell describes the lowest band poorly, and overstates a localised mode's participation ratio.", "columns": ["per cent of the modes", "their mean diffusivity in mm²/s", "per cent of the conductivity at 300 K", "their mean participation ratio at Γ", "per cent of the infrared intensity at Γ, by the Born charges of every cell"], "by_wavenumber_per_cm": {"0 to 100": [6.0, 0.615, 14.2, 0.15, 0.6], "100 to 200": [13.7, 0.371, 18.9, 0.27, 3.7], "200 to 300": [14.2, 0.379, 18.7, 0.42, 9.0], "300 to 400": [14.3, 0.382, 17.0, 0.43, 12.9], "400 to 500": [13.6, 0.333, 12.1, 0.4, 19.9], "500 to 600": [12.9, 0.31, 9.1, 0.37, 21.8], "600 to 700": [10.0, 0.28, 5.2, 0.32, 15.7], "700 to 800": [8.0, 0.265, 3.1, 0.25, 8.3], "800 to 900": [5.6, 0.231, 1.5, 0.16, 5.8], "900 to 1000": [1.6, 0.112, 0.2, 0.05, 1.9], "1000 to 1100": [0.2, 0.031, 0.0, 0.02, 0.4]}}, "dielectric_response": {"method": "Perturbation theory in r²SCAN+rVV10 by our DFT code, on a shifted 2×2×2 mesh, with the ions' part from the harmonic modes at Γ. One soft mode can dominate that part in a cell, so these are medians over every cell.", "known_error": "These weren't themselves checked against measurements. In 356 oxide cells both constants were a median 2% above those of a method in VASP, whose static constant erred by about 25% against measured oxides. That one was 1.6 to 1.8 times too high for five of nine films with much La or Zr, and only 0.4 to 0.6 of the four highest measured constants, those of Nb₂O₅, SrTa₂O₆, LaLuO₃ and a bismuth borate.", "electronic_dielectric_constant": 3.62, "static_dielectric_constant": 13.5, "mean_born_charges_e": {"Al": 2.95, "Hf": 4.75, "O": -2.16, "Ti": 4.27}}, "run_times": ["r²SCAN+rVV10 relaxation, perturbation theory with a field and Allen–Feldman sums in our DFT code, 6 runs (98 to 103 atoms): 377 to 922 s each on 16 vCPUs (AMD EPYC)."]}